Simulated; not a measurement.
{"step": "MoH2(cyclo[CCHCHCHCH])(Cp)* → MoH2(Cp)* + cyclo[CCHCHCHCH]*", "abbreviations": {"Cp": "cyclopentadienyl, C5H5"}, "face": "tetragonal MoSi₂(110)", "about": "Part of a network of reactions for the thermal atomic layer deposition of MoSi2 on itself. The slab was cut from the crystal at rev-vdW-DF2's lattice (a = 3.215, c = 7.867 Å), and is 6.8 Å thick, with its lowest 50% of atoms held and Mo and Si outermost. In rev-vdW-DF2 its surface energy is 8% above that of the lowest face that was tried, (112), at chemical potentials midway between those of the film's equilibria with its two neighbouring solids. In rev-vdW-DF2's tests of this slab with Cl, CO and an adatom, a finer k-mesh than the energies' moved an energy of adsorption by up to 0.005 eV (0.2%), a wider cell (where the site was the same) by 0.007 eV (0.3%), and more held layers by 0.04 eV (2.1%), where the percentages are of those energies' mean size. The film is taken to be this form of the crystal, though it may grow in another, or be amorphous.", "method": "Plane-wave PAW DFT in our DFT code. rev-vdW-DF2 made the structures and vibrations, from starts that learned potentials proposed, and r²SCAN+rVV10, optB88-vdW and RPBE are single points on those structures. optB88-vdW is close kin to rev-vdW-DF2, so their agreement shows little, and RPBE has no dispersion, so it binds large fragments too weakly. A star marks what is adsorbed. Each fragment is alone in its cell on a clean face, where a film that grows is crowded and rough. Energies are electronic, with no zero-point energy unless they say so. The slab is Mo36Si72, with its lowest 54 atoms held, in a cell of 1.61 nm² by 25 Å, with a dipole correction. Its k-mesh is 2×2 shifted for structures and 3×3 shifted for energies, which are extrapolated from a Gaussian smearing of 0.2 eV. Each energy had a search for lower electronic states. rev-vdW-DF2's also tested for a magnet, and the other methods have spin only where it found one. Wavenumbers are with the slab held still, so by the reduced mass the stretch of a bond to one of its atoms is too low, by up to about half where that atom is much the lighter. Reactants and products are each at their lowest found, and apart, from runs that aren't among those timed here. Atoms count as bonded within 1.22 times the sum of their covalent radii plus 0.1 Å, and hollows of different stacking aren't told apart.", "search": "The learned potential PET-MAD began 32 scans, and refined the lowest, which it also tried at 24 other places. Another learned potential climbed from 32 copies of the lowest tops. DFT tried 5 of the lowest paths, and a lower one may exist. Moves between sites and conformers are taken to be faster than the step. One calculator jumped between all these structures, which is the likely cause of any warning on its trajectory's energy.", "known_errors": ["Against 15 barriers of small molecules on Ru, Rh, Ir and NiAl, derived from measurements (three are those of functionals that match molecular beams, one of them RPBE), the mean absolute error was 0.41 eV (46% of the mean size) in rev-vdW-DF2, 0.50 (55%) in r²SCAN+rVV10, 0.35 (39%) in optB88-vdW and 0.16 (18%) in RPBE. On average rev-vdW-DF2 put the 7 from the gas 0.56 eV (77%) too low, the 5 splittings on the surface 0.29 eV (31%) too low and the 3 recombinations 0.28 eV (22%) too high. In rev-vdW-DF2, 29 differences between them of over 0.2 eV (0.87 on average) were 58% off, and 86% had the right sign. So rev-vdW-DF2 missed our pass mark (0.2 eV and 25%, with differences under 50% off and 85% right in sign). RPBE met it. Trends between faces are barely tested. No measured case had a halogen, a precursor or a large ligand, or was on Mo or a silicide.", "In all 26 whole reactions that were checked against tabulated enthalpies (of metal halides, carbonyls and RuO₄), all four methods put the way from the gaseous precursor to the film too far uphill, by a mean 1.6 to 1.9 eV a molecule (47% to 57% of the mean size). Their spread doesn't show this error, and how it's shared among the steps is unknown.", "A random 162 steps were searched again on PET-MAD alone, about three times as hard and from another seed. In rev-vdW-DF2 its top was over 0.1 eV lower (about 14% of a typical barrier) in 24, and that much higher in 11. Only 10 of the lower ones were converged saddles that lead to the products, and those were at most 0.5 eV lower.", "As a test of the program alone, VASP made r²SCAN+rVV10 single points on the same structures for 1099 steps of smaller fragments without spin. Its barriers differed from our DFT code's by a mean 0.004 eV (0.6% of their mean size), and by at most 0.03."], "outcome": "The top is a saddle that was converged on DFT's forces, with a negative curvature along its mode. DFT relaxations from its two sides gave the structures before and after it. Those could stop at 0.05 eV/Å, so either may be a shelf and no true minimum.", "top_above_the_reactants_eV": {"rev-vdW-DF2": 1.71, "r²SCAN+rVV10": 1.75, "optB88-vdW": 1.59, "RPBE": 1.54, "range": "0.21 eV, 13% of their mean size (0.16 eV without RPBE)"}, "reaction_energy_eV": {"rev-vdW-DF2": 0.48, "r²SCAN+rVV10": 0.37, "optB88-vdW": 0.51, "RPBE": 0.51, "range": "0.14 eV, 30% of their mean size (0.14 eV without RPBE)", "signs": "agree"}, "rates": {"about": "By transition-state theory, at kT/h over the highest in free energy of the top and the two sides, with no tunnelling, diffusion or count of equivalent paths. Where two fragments meet, a constant is per site, and is to be multiplied by both coverages. The adsorbate's atoms vibrate harmonically on a rigid slab, with imaginary modes and those under 50 cm⁻¹ raised to that, which understates the entropy of what is loosely bound.", "°C": [200, 300, 400], "forward": {"rev-vdW-DF2_zero_point_change_to_the_top_eV": -0.07, "rev-vdW-DF2_prefactor_over_the_top_at_300_°C_per_s": "1.9e+13", "log10_rate_constant_per_s": {"rev-vdW-DF2": [-4.2, -1.1, 1.1], "r²SCAN+rVV10": [-4.6, -1.4, 0.8], "optB88-vdW": [-3.0, -0.1, 2.0], "RPBE": [-2.4, 0.4, 2.4], "range": [2.2, 1.8, 1.6], "range_without_RPBE": [1.6, 1.3, 1.2]}}, "backward": {"rev-vdW-DF2_zero_point_change_to_the_top_eV": -0.05, "rev-vdW-DF2_prefactor_over_the_top_at_300_°C_per_s": "7.3e+13", "log10_rate_constant_per_s": {"rev-vdW-DF2": [1.1, 3.4, 5.1], "r²SCAN+rVV10": [-0.4, 2.2, 4.0], "optB88-vdW": [2.7, 4.7, 6.2], "RPBE": [3.3, 5.2, 6.6], "range": [3.7, 3.0, 2.6], "range_without_RPBE": [3.1, 2.5, 2.2]}}}, "in_rev-vdW-DF2": {"apart": {"MoH2(cyclo[CCHCHCHCH])(Cp)*": "Mo to 2 Mo and 2 Si; C to 1 Mo and 1 Si; C to 1 Mo (×4); H to 1 Mo (×2)", "MoH2(Cp)*": "Mo to 2 Mo and 2 Si; C to 1 Mo; H to 1 Mo (×2)", "cyclo[CCHCHCHCH]*": "C to 1 Mo and 1 Si; C to 1 Mo (×4)"}, "along_the_path": {"before": {"eV_against_the_top_on_the_structures_mesh": -1.56, "parting_Mo1–C12_Å": 2.24, "bonded": "Mo to 2 Mo and 2 Si; C to 1 Mo and 1 Si; C to 1 Si; C to 1 Mo (×3); H to 1 Mo (×2)"}, "top": {"eV_against_the_top_on_the_structures_mesh": 0.0, "parting_Mo1–C12_Å": 3.23, "bonded": "Mo to 2 Mo and 2 Si; C to 1 Mo and 1 Si; C to 1 Si; C to 1 Mo; H to 1 Mo (×2)"}, "after": {"eV_against_the_top_on_the_structures_mesh": -0.97, "parting_Mo1–C12_Å": 4.33, "bonded": "Mo to 2 Mo and 2 Si; C to 1 Mo and 1 Si (×2); H to 1 Mo (×2); C to 1 Mo; H to 1 Si"}}, "at_the_top": {"bonds_to_the_slab_Å": {"Mo1–Si(s)": [2.39, 2.66], "Mo1–Mo(s)": [2.74, 3.38], "C12–Si(s)": [1.93], "C12–Mo(s)": [2.39], "C13–Si(s)": [1.98], "C19–Mo(s)": [2.42], "H21–Mo(s)": [1.91], "H22–Mo(s)": [1.92]}, "own_bonds_Å": {"Mo1–C2": 2.41, "Mo1–C4": 2.36, "C2–C4": 1.43, "Mo1–C6": 2.31, "C4–C6": 1.43, "Mo1–C8": 2.31, "C6–C8": 1.43, "Mo1–C10": 2.38, "C2–C10": 1.42, "C8–C10": 1.44, "C12–C13": 1.51, "C13–C15": 1.47, "C15–C17": 1.36, "C12–C19": 1.43, "C17–C19": 1.46, "Mo1–H21": 1.8, "Mo1–H22": 1.89}, "bader_charge_e": -1.57, "bader_charges_e": {"Mo1": 0.84, "C2": -0.1, "C4": -0.13, "C6": -0.12, "C8": -0.14, "C10": -0.13, "C12": -0.78, "C13": -0.52, "C15": -0.06, "C17": -0.04, "C19": -0.16}, "work_function_eV": {"clean": 4.45, "with_it": 3.94}, "d_band_centre_of_the_bonded_atoms_when_clean_eV": -0.11, "largest_move_of_a_slab_atom_Å": 0.34, "wavenumbers_cm-1": "70i 44 56 68 112 117 130 171 228 245 285 297 318 331 350 484 541 553 580 585 625 692 726 763 782 797 801 803 815 820 848 873 891 891 955 982 988 996 1000 1020 1044 1047 1078 1101 1141 1192 1220 1243 1248 1307 1330 1338 1346 1402 1413 1437 1489 2980 3082 3097 3118 3121 3135 3141 3148 3156", "structure_Å": "Mo1 0.00 0.00 1.91; C2 1.48 0.72 3.66; H3 2.56 0.68 3.56; C4 0.65 -0.34 4.15; H5 0.98 -1.31 4.50; C6 -0.70 0.13 4.11; H7 -1.58 -0.43 4.42; C8 -0.70 1.45 3.57; H9 -1.57 2.08 3.42; C10 0.66 1.82 3.30; H11 1.00 2.78 2.92; C12 0.87 -3.10 1.72; C13 2.33 -3.14 2.13; H14 2.77 -2.22 2.53; C15 2.46 -4.33 2.98; H16 3.39 -4.64 3.46; C17 1.25 -4.96 3.09; H18 1.05 -5.87 3.65; C19 0.25 -4.24 2.31; H20 -0.82 -4.37 2.45; H21 -1.63 -0.77 1.83; H22 1.80 -0.52 1.62; Si(s) 0.60 0.97 -0.19; Si(s) 0.40 -2.00 0.20; Mo(s) -1.80 -0.61 -0.06; Mo(s) 2.69 -0.47 -0.07; Mo(s) 0.37 -4.59 -0.08; Si(s) 2.87 -3.19 0.23"}}, "notes": ["Whatever has over nine atoms other than H is in a wider cell than the rest. Each energy is taken against its own cell's clean slab."], "doubts": ["Some of these results are doubtful; see the notes after them."], "notes_on_the_results": {"doubts": ["MoH2(cyclo[CCHCHCHCH])(Cp)* has a ring that lies on the slab, and holds its Mo by only one carbon, so it's well on the way to splitting."]}, "run_times": ["a search for a fragment's poses with the learned potential PET-MAD (130 atoms): 1,463 s on 16 vCPUs (AMD EPYC).", "a search for a step's saddles with the learned potential PET-MAD (130 atoms): 1,824 s on 16 vCPUs (Intel Xeon).", "rev-vdW-DF2 search for a saddle and its ends in our DFT code, with the learned potential PET-MAD choosing the steps, 2 runs (130 atoms): 1,291 to 3,860 s each on 16 vCPUs (AMD EPYC, Intel Xeon).", "rev-vdW-DF2 relaxation of a slab in our DFT code (108 atoms): 53 s on 16 vCPUs (Intel Xeon).", "rev-vdW-DF2 single point on a slab in our DFT code, with a search for lower electronic states, 3 runs (108 to 130 atoms): 39 to 999 s each on 16 vCPUs (AMD EPYC, Intel Xeon).", "r²SCAN+rVV10 single point on a slab in our DFT code, with a search for lower electronic states, 2 runs (108 to 130 atoms): 186 to 594 s each on 16 vCPUs (AMD EPYC, Intel Xeon).", "optB88-vdW single point on a slab in our DFT code, with a search for lower electronic states, 2 runs (108 to 130 atoms): 76 to 225 s each on 16 vCPUs (AMD EPYC, Intel Xeon).", "RPBE single point on a slab in our DFT code, with a search for lower electronic states, 2 runs (108 to 130 atoms): 51 to 95 s each on 16 vCPUs (AMD EPYC, Intel Xeon).", "searches for saddles and their ends with a learned potential, and not DFT (130 atoms): 26 s on one shared H100.", "rev-vdW-DF2 force constants of an adsorbate by finite differences in our DFT code, 4 runs (130 atoms): 502 to 2,445 s each on 16 vCPUs (AMD EPYC, Intel Xeon)."]}